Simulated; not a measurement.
{"formula": "LiAgIrF6", "space_group": "C2/c", "property": "effective masses", "method": {"name": "r²SCAN without spin–orbit coupling or phonons, as the bare bands' conductivity masses, averaged over each edge's carriers at 300 K", "program": "The DFT code and BoltzTraP2 26.3.1"}, "notes": ["A carrier's mass is the harmonic mean over directions.", "The distance to the next band is the least at one k-point, among the states within 0.1 eV of the edge.", "A density-of-states mass is that of one band with both spins which would hold as many carriers.", "Spin–orbit coupling on its heavy atoms can change the masses markedly.", "The moments are held in their order, which a real crystal may have lost at 300 K. Another order, even of nearly the same energy, can halve or double a heavy mass.", "Coordinates of k are in the reciprocal axes of the conventional cell.", "The remaining notes are on the crystal's structure and ground state.", "The magnetic orders were compared without spin–orbit coupling, which is strong on Ir, and can change which is lowest.", "r²SCAN can choose the wrong magnetic order, or give one to a crystal that really has none."], "caution": "Some of these results are doubtful; see the notes after them.", "values": {"electron_mass_mₑ": 7.2, "electron_masses_by_direction_mₑ": {"at 23° from [101]": 3.4, "along b": 10, "at 13° from [10−1]": 42}, "electron_density_of_states_mass_mₑ": 4.7, "effective_density_of_conduction_states_at_300_K_per_cm3": 2.6e+20, "conduction_bottom_at": "zone-boundary point k = (0, 1, 0)", "distance_to_the_next_conduction_band_of_its_spin_eV": 0.0, "distance_to_the_conduction_bottom_of_the_other_spin_eV": 2.46, "hole_mass_mₑ": 2.7, "hole_masses_by_direction_mₑ": {"at 19° from [10−1]": 1.5, "at 17° from [101]": 4.0, "along b": 5.0}, "hole_density_of_states_mass_mₑ": 1.8, "effective_density_of_valence_states_at_300_K_per_cm3": 6.1e+19, "valence_top_at": "Γ", "distance_to_the_next_valence_band_of_its_spin_eV": 0.13, "distance_to_the_valence_top_of_the_other_spin_eV": 0.19}, "structure": {"cell": {"a": 5.291, "b": 8.959, "c": 10.3, "beta": 90.47}, "sites": [["Li", "4e", 0, 0.3201, 0.25], ["Ag", "4a", 0, 0, 0], ["Ir", "4e", 0, 0.6602, 0.25], ["F", "8f", 0.1439, 0.4986, 0.352], ["F", "8f", 0.1716, 0.1924, 0.8554], ["F", "8f", 0.1856, 0.1698, 0.3539]], "relaxed_in": "r²SCAN", "starting_structure": "a calculated one from the Alexandria database"}, "ground_state": {"method": "r²SCAN", "program": "dft", "energy_above_hull_meV_per_atom": 11, "magnetic_order": "ferromagnetic", "kind_of_order_is_decided_in_this_method": false}, "notes_on_the_results": {"notes": ["The gap of these bands, 0.12 eV, is well under HSE06's, 1.58, so their edges may be other states than the real ones, or have other shapes.", "The remaining notes are on the crystal's structure and ground state.", "The crystal's relaxation began in space group P-31c with 18 atoms in the primitive cell, and didn't keep that symmetry.", "The magnetic order is undecided, since the lowest states are too close to rank with confidence.", "The gap depends on the order: in r²SCAN and on the same k-points, another state, with opposed spins and no net moment, has a gap that is 0.12 eV wider.", "Without a U, the gap in r²SCAN of a compound with moments on an open d shell can be several times too narrow."], "on_the_method": {"known_error": "We have no test on magnets or on bands as narrow as its electrons', whose masses depend strongly on the functional, and whose real carriers often hop as small polarons."}}, "run_times": {"this_property": ["r²SCAN single point with band energies, 6 runs (18 atoms, 180 k-points, spin-polarised): from 29 s (bands at 65 k-points) to 96 s (bands at 320 k-points) on 16 vCPUs (Intel Xeon), summing to 5.7 min.", "BoltzTraP2, band interpolation and Boltzmann transport (18 atoms, 8 bands, 552 irreducible k-points): 39 s on 4 vCPUs (AMD EPYC).", "Together these used 93 vCPU-minutes."]}}